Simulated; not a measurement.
{"formula": "YAl2Ge2", "space_group": "P-3m1", "property": "plasma frequency and Fermi velocity", "method": {"name": "r²SCAN", "program": "The DFT code and BoltzTraP2 26.3.1", "known_error": "In our tests on 28 metals, its plasma frequencies missed the measured ones by 13% in the median and were mostly too high, most of all in the magnets Fe and FeSn, at 1.7 and 2.6 times the measured."}, "notes": ["BoltzTraP2 interpolated the bands from 231 irreducible k-points. The sums over the Fermi surface are at 300 K, without spin–orbit coupling. The plasma frequency is Drude's, unscreened. All electrons are taken to have one mean free path λ, which isn't calculated. Correlations that make electrons heavier are left out."], "values": {"plasma_frequency_eV": 4.85, "rms_fermi_velocity_1e5_m_per_s": 8.08, "resistivity_times_mean_free_path_1e-16_ohm_m2": 17.9, "lowest_plasma_frequency_eV": 1.88, "highest_plasma_frequency_eV": 5.79, "resistivity_times_mean_free_path_along_best_axis_1e-16_ohm_m2": 12.8, "resistivity_times_mean_free_path_along_worst_axis_1e-16_ohm_m2": 88.3}, "structure": {"cell": {"a": 4.228, "c": 6.673}, "sites": [["Y", "1a", 0, 0, 0], ["Al", "2d", "1/3", "2/3", 0.3571], ["Ge", "2d", "1/3", "2/3", 0.7397]], "relaxed_in": "r²SCAN", "starting_structure": "a measured one from the Crystallography Open Database"}, "ground_state": {"method": "r²SCAN", "program": "dft", "energy_above_hull_meV_per_atom": 0, "magnetic_order": "none"}, "notes_on_the_results": {"notes": ["The plasma frequency is 5.79 eV in the ab plane and 1.88 along c, with a root mean square of 4.85.", "The resistivity times λ is 12.8 × 10⁻¹⁶ Ω m² in the ab plane and 88.3 along c, with a harmonic mean of 17.9."]}, "run_times": {"this_property": ["r²SCAN single point with band energies, 3 runs (5 atoms, 450 k-points): from 5 s (bands at 231 k-points) to 7 s (bands at 320 k-points) on 4 vCPUs, summing to 19 s.", "BoltzTraP2, band interpolation and Boltzmann transport, 2 runs (5 atoms, 3 bands): 7 s (231 irreducible k-points) and 9 s (94 irreducible k-points) on 4 vCPUs (Intel Xeon).", "Together these used 2.3 vCPU-minutes."]}}